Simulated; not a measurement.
{"material": "P6₃/mmc NiAs(10-10) on Pm-3n W(110)", "family": "joints between two conductors", "design": {"substrate": "W Pm-3n", "film": "NiAs", "fit": 1}, "method": "One abrupt interface between two stoichiometric slabs in vacuum, at 0 K, with the film strained to the substrate. Indices are on the axes of each space group's standard setting. Each crystal was relaxed beforehand in r²SCAN+rVV10 in VASP. The learned potential PET-MAD ranked its faces and endings, and with D3 chose the arrangement, and but for magnetic metals and some other magnets set the film's thinning and inner displacements and each slab's far face, which DFT holds as they are. r²SCAN+rVV10 in our DFT code (PAW, 480 eV, dipole correction) relaxed up to 6 Å on each side of the interface, and the same atoms of each slab alone, for up to three pairs of endings. The values are those of the pair with the highest work of separation less the cost of its two cuts, which is the potential's less what the bare slabs gain in DFT.", "check_against_measurements": {"summary": "The works were compared with published values for 30 pairs. The 6 pairs of solid elements, whose values rest on estimated surface energies, were 0.27 J/m² off (root mean square), but the 24 of a metal on a carbide, nitride or boride, mostly measured as liquid drops and then raised by 28% (the median by which the solid metals' calculated surface energies exceed their liquids' measured surface tensions), were 1.3 J/m² too high on average, and their differences hardly beat predicting none (1.15 against 1.26 J/m²). The work functions of 41 faces, nearly all of elements, were 0.31 eV off, and 0.11 eV too low on average. Works between other compounds, and the distance, are unchecked. About a fifth of the library was added after this comparison: most of its magnets, ordered alloys and semimetals, every crystal of over 24 atoms, and those with Pr, Nd or a noble gas.", "properties": {"work of separation": {"bar": "missed, with an error in a change of 1.18 J/m², against a bar of 0.45 and 1.44 for predicting no change", "least_change_taken_as_resolved": "1.45 J/m²"}, "contact potential": {"bar": "missed, with an error in a change of 0.41 eV, against a bar of 0.30 and 0.82 for predicting no change", "least_change_taken_as_resolved": "0.45 eV"}}}, "warnings": ["Nothing tests how far the two crystals would react in time, or whether this interface could be grown. Other faces, endings or oxygen contents can give very different values."], "caution": "Some of these results are doubtful; see the notes after them.", "substrate": {"formula": "W", "space_group": "Pm-3n", "lattice_lengths_A": [5.037, 5.037, 5.037], "face": "(110)", "cells_in_the_ending": 1, "outer_planes_before_relaxing": "W, W₂ at 0.9 Å, W₂ at 1.8 Å, W₂ at 2.7 Å (the cut goes through a plane of W₂, and leaves it partly filled, with W)", "bare_work_function_eV": 4.14}, "film": {"formula": "NiAs", "space_group": "P6_3/mmc", "lattice_lengths_A": [3.593, 3.593, 4.999], "face": "(10-10)", "cells_in_the_ending": 1, "outer_planes_before_relaxing": "As, Ni₂ at 1.0 Å, As at 2.1 Å", "on_the_relaxed_bare_face": "each element's outermost atom lies at a depth of 0.0 Å for As and 1.1 Å for Ni", "note": "The lattice lengths are the unstrained crystal's, and the bare levels the strained film's.", "bare_work_function_eV": 5.0}, "fit": "2 cells of NiAs(10-10) on 1 of W(110), with [0001] along [001], in 35.9 Å² and 64 atoms; the film is strained by +0.8% and −0.9% in the plane and +0.2% along its normal", "values": {"work_of_separation_J_per_m2": 4.34, "shortest_distance_across_A": 2.44, "contact_potential_eV": 0.86}, "standard_errors": {}, "definitions": {"work_of_separation_J_per_m2": "The energy to part the interface into two relaxed slabs, with the film still strained.", "shortest_distance_across_A": "The shortest distance between an atom of the substrate and one of the film.", "contact_potential_eV": "The film's work function less the substrate's, on the bare faces that join."}, "search": ["the learned potential PET-MAD, with D3's dispersion, relaxed 32 placings of 2 pairs of endings, and has a work of separation of 4.58 J/m² for this one", "W ends, before relaxing and in one cell of its face, in W, W₂ at 0.9 Å, W₂ at 1.8 Å, W₂ at 2.7 Å (the cut goes through a plane of W₂, and leaves it partly filled, with W)", "NiAs ends, before relaxing and in one cell of its face, in As, Ni₂ at 1.0 Å, As at 2.1 Å"], "other_endings": ["in the same DFT with W ending in W₂, W₂ at 0.9 Å, W₂ at 1.8 Å, W₂ at 2.7 Å, which ranks 0.42 J/m² behind: contact potential +0.27 eV and work of separation 3.72 J/m², with a bare work function of 4.72 eV for W and As–W nearest across (its joined cell's furthest atom, of Ni, moved 1.59 Å; less sure, for a rearranged joined cell)"], "bonding": "shortest distance across 2.44 Å (As–W, the film's atom first); contacts within 1.17 times their covalent radii and 0.7 Å of both atoms' shortest: As–W 33.4 per nm² at 2.44–2.90 Å, Ni–W 30.7 per nm² at 2.51–2.99 Å", "structure": {"cell_A": [[5.037, 0.0, 0.0], [0.0, 7.123, 0.0], [0.0, 0.0, 40.32]], "symbols": "W W W W W W W W W W W W W W W W W W W W W W W W W W W W W W W W As Ni Ni As As Ni Ni As As Ni Ni As As Ni Ni As As Ni Ni As As Ni Ni As As Ni Ni As As Ni Ni As", "substrate_atoms": 32, "positions_from_the_learned_potential_A": [[0.01, 6.94, 7.28], [2.53, 6.5, 7.95], [0.01, 4.25, 8.14], [1.27, 1.75, 8.97], [3.78, 1.75, 8.97], [2.52, 4.45, 9.56], [0.0, 6.2, 9.68], [0.0, 3.55, 10.65], [2.52, 7.1, 10.62], [2.52, 2.7, 11.5], [5.03, 0.86, 11.52], [1.26, 5.33, 12.36], [3.78, 5.33, 12.37], [2.52, 0.89, 13.27], [0.0, 2.67, 13.27], [0.0, 0.0, 14.16], [2.52, 3.56, 14.16], [2.52, 6.23, 15.05], [0.0, 4.45, 15.05], [1.26, 1.79, 15.95], [3.77, 1.79, 15.94], [2.52, 4.46, 16.84], [0.01, 6.24, 16.81], [0.01, 3.57, 17.73], [2.51, 0.01, 17.7], [2.51, 2.68, 18.64], [5.02, 0.92, 18.55], [1.28, 5.36, 19.52], [3.8, 5.34, 19.4], [2.48, 0.84, 20.34], [5.02, 2.69, 20.4], [2.47, 3.5, 21.38], [2.52, 1.4, 33.04], [1.3, 3.18, 31.98], [3.73, 3.18, 31.98], [5.04, 4.96, 31.17], [2.52, 3.18, 29.99], [1.25, 4.96, 29.02], [3.78, 4.96, 29.02], [0.0, 3.18, 27.98], [2.52, 1.4, 26.96], [1.27, 3.2, 25.92], [3.8, 3.12, 25.9], [4.93, 4.96, 25.06], [2.57, 3.05, 23.88], [1.27, 1.42, 22.71], [3.76, 1.38, 22.65], [4.84, 4.55, 21.94], [2.52, 4.96, 33.04], [1.3, 6.74, 31.98], [3.73, 6.74, 31.98], [5.04, 1.4, 31.17], [2.52, 6.74, 29.99], [1.25, 1.4, 29.02], [3.78, 1.4, 29.02], [0.0, 6.74, 27.98], [2.52, 4.96, 26.96], [1.28, 6.71, 25.9], [3.8, 6.8, 25.93], [0.06, 1.4, 24.75], [2.59, 6.87, 23.89], [1.41, 4.98, 23.43], [2.99, 5.99, 21.81], [5.04, 0.14, 21.06]], "relaxed_positions_A": [[0.01, 6.94, 7.28], [2.53, 6.5, 7.95], [0.01, 4.25, 8.14], [1.27, 1.75, 8.97], [3.78, 1.75, 8.97], [2.52, 4.45, 9.56], [0.0, 6.2, 9.68], [0.0, 3.55, 10.65], [2.52, 7.1, 10.62], [2.52, 2.7, 11.5], [5.03, 0.86, 11.52], [1.26, 5.33, 12.36], [3.78, 5.33, 12.37], [2.52, 0.89, 13.27], [0.0, 2.67, 13.27], [0.0, 0.0, 14.16], [2.52, 3.56, 14.16], [2.52, 6.23, 15.05], [0.0, 4.45, 15.05], [1.26, 1.78, 15.96], [3.78, 1.78, 15.96], [2.52, 4.46, 16.85], [0.0, 6.22, 16.82], [0.01, 3.56, 17.74], [2.51, 0.01, 17.72], [2.51, 2.7, 18.66], [5.03, 0.89, 18.6], [1.28, 5.35, 19.53], [3.79, 5.34, 19.45], [2.48, 0.88, 20.38], [5.02, 2.69, 20.4], [2.48, 3.5, 21.41], [2.49, 1.37, 33.13], [1.28, 3.15, 32.06], [3.71, 3.15, 32.06], [5.01, 4.93, 31.26], [2.49, 3.15, 30.08], [1.23, 4.93, 29.11], [3.76, 4.93, 29.11], [-0.02, 3.15, 28.07], [2.5, 1.37, 27.05], [1.25, 3.18, 26.0], [3.77, 3.09, 25.96], [4.89, 4.93, 25.08], [2.53, 3.05, 23.93], [1.27, 1.4, 22.77], [3.76, 1.41, 22.71], [4.89, 4.58, 21.93], [2.49, 4.93, 33.13], [1.28, 6.71, 32.06], [3.71, 6.71, 32.06], [5.01, 1.37, 31.26], [2.49, 6.71, 30.08], [1.23, 1.37, 29.11], [3.76, 1.37, 29.11], [-0.02, 6.71, 28.07], [2.5, 4.93, 27.05], [1.26, 6.67, 25.94], [3.79, 6.78, 26.0], [0.05, 1.37, 24.81], [2.61, 6.88, 23.95], [1.4, 5.01, 23.49], [2.98, 6.02, 21.82], [5.03, 0.15, 21.1]], "largest_force_eV_per_A": 0.06}, "notes_on_the_results": {"warnings": ["The joined cell has rearranged, moving an atom of Ni in NiAs by 1.7 Å, and another search could end elsewhere.", "The crystals have begun to react or mix, and the values include that. These atoms have lost at least half of their shortest bonds to their own crystal, and are bonded to the other: 1 As of NiAs (from Ni to W)."]}, "run_times": ["structure search with the learned potential PET-MAD and D3 (64 atoms): 152 s on 16 vCPUs (AMD EPYC).", "r²SCAN+rVV10 relaxation of a slab in our DFT code, 5 runs (32 to 64 atoms): 36 to 320 s each on 16 vCPUs (AMD EPYC, Intel Xeon).", "r²SCAN+rVV10 single point of a slab in our DFT code, 5 runs (32 to 64 atoms): 62 to 272 s each on 16 vCPUs (Intel Xeon)."]}